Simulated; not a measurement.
{"formula": "PbF2", "space_group": "Fm-3m", "property": "the elastic constants, and the bulk, shear and Young's moduli", "method": {"name": "small strains, starting from the crystal as relaxed in r²SCAN+D3", "program": "our DFT code", "run_in": "r²SCAN+D3", "as_run": ["Our DFT code strained the relaxed crystal, in r²SCAN+D3."], "in_general": "The cell is strained slightly along each independent direction, its atoms are relaxed, and the elastic constants are read from the stresses, in the ground state's own method and magnetic order. The moduli are Hill's means for a dense polycrystal at 0 K. They say how a perfect crystal gives at first, and nothing of when it yields or breaks. Our DFT code, VASP or ABINIT gives the forces and stresses, and our own scripts fit the constants to them. Outside our DFT code they also relax the atoms, and they correct VASP's stress for its cutoff."}, "notes": ["Our DFT code strained the relaxed crystal, in r²SCAN+D3."], "values": {"bulk_modulus_in_GPa": 79, "shear_modulus_in_GPa": 25, "Young's_modulus_in_GPa": 67}, "structure": {"cell": {"a": 5.904}, "sites": [["Pb", "4a", 0, 0, 0], ["F", "8c", 0.25, 0.25, 0.25]], "relaxed_in": "r²SCAN+D3", "starting_structure": "a measured one from the Crystallography Open Database"}, "notes_on_the_results": {"notes": ["Elastic constants in GPa (atoms relaxed under strains of about 1%): C₁₁ = 115, C₁₂ = 61.2, C₄₄ = 23.4.", "A polycrystal, by Hill's mean: bulk modulus 79.2 GPa, shear modulus 24.8 GPa, Young's modulus 67.3 GPa, Poisson's ratio 0.36."]}, "run_times": {"this_calculation": ["Our DFT code, r²SCAN+D3 relaxation in a fixed cell for the elastic constants, 2 runs (3 atoms, 7×7×7 k-mesh, 3 steps): 8 to 9 s each on 4 vCPUs (Intel Xeon)."]}}